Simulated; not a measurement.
{"formula": "Ti6CN", "space_group": "P-31c", "property": "phonon-limited electrical resistivity", "method": {"name": "Harmonic phonons and their coupling to the electrons by linear response in r²SCAN, without spin–orbit coupling, and then the Boltzmann equation, whose result our own script scales to the converged plasma energy", "program": "dft", "known_error": "In our tests it gave 0.35 to 1.6 times the measured resistivities of 37 compounds, and typically 0.85 times."}, "notes": ["The mesh of phonons stands for a supercell 14 Å wide. The electrons' smearing of 0.4 eV, with which the phonons were calculated, can hide a weak charge-density wave. For the sums over the Fermi surface, the phonons and their coupling were interpolated onto a much denser mesh.", "The resistivity that is given without an axis is the inverse of the conductivity's mean over directions, the mean free path is a mean too, and the plasma energy a root mean square.", "Spin fluctuations are left out, and if they are strong here they would add to the resistivity.", "In our tests on 20 superconductors, λ in r²SCAN was typically 1.5 times the value inferred from experiment."], "caution": "Some of these results are doubtful; see the notes after them.", "values": {"resistivity_300K_microohm_cm": 240, "resistivity_by_axis_300K_microohm_cm": {"a": 230, "c": 270}, "resistivity_rise_300K_percent_per_K": 0.4, "resistivity_77K_microohm_cm": 28, "resistivity_of_8nm_wire_along_best_of_three_axes_300K_microohm_cm": 260, "current_weighted_mean_free_path_300K_nm": 1.2, "drude_lifetime_300K_fs": 6.3, "electronic_thermal_conductivity_by_wiedemann_franz_300K_W_per_m_K": 3.0, "plasma_energy_eV": 1.8, "plasma_energy_by_axis_eV": {"a": 1.9, "c": 1.6}, "root_mean_square_fermi_speed_1e6_m_per_s": 0.14, "states_of_both_spins_at_fermi_level_per_eV_per_atom": 0.86, "electron_phonon_coupling_lambda": 0.84, "transport_electron_phonon_coupling": 0.82, "phonon_energy_below_which_half_of_the_transport_coupling_lies_meV": 23, "phonon_energy_below_which_half_of_the_resistivity_at_77K_lies_meV": 18}, "structure": {"cell": {"a": 5.178, "c": 9.72}, "sites": [["Ti", "12i", 0.0103, 0.3317, 0.1235], ["C", "2c", "1/3", "2/3", 0.25], ["N", "2b", 0, 0, 0]], "relaxed_in": "r²SCAN", "starting_structure": "a calculated one from the Alexandria database"}, "ground_state": {"method": "r²SCAN", "program": "dft", "energy_above_hull_meV_per_atom": 58, "magnetic_order": "none"}, "notes_on_the_results": {"notes": ["The density of states is averaged over much less than 0.1 eV, and a mean over that range differs from it.", "In μΩ cm, the resistivity is 1207 times the transport coupling, λ_tr, over the square of the plasma energy in eV, times 0.90 for how fully 300 K excites the phonons, and times 0.87 for the rest: the current favours the states that scatter least, and the bands change within kT of the Fermi level. The rise with temperature and the value at 77 K are by Ziman's formula, which at 77 K lay 10 to 80% above the full Boltzmann equation in our tests.", "The mean free path is so short that a real crystal's resistivity would begin to saturate, below the value given. The wire is a square one along a, the best of three directions at right angles, whose walls scatter every electron diffusely. Wires in other directions may differ: in our two tests on cubic metals, they gave up to 7% more in NiAl, and about twice as much in ReO₃.", "The mean free path isn't scaled to the converged plasma energy, and its convergence with the mesh for the Fermi surface wasn't checked. With an eighth of the points on the mesh for the Fermi surface, the resistivity comes out within 1%, and the wire's differs by 1%. The full mesh's density of states is within 3% of the converged one. The phonons' own mesh wasn't refined. At q = (0, 0, 0.5) and q = (0.5, 0, 0.5) in the reciprocal axes of the cell that is given, where a distortion would double the primitive cell, the phonons are merely interpolated, so an instability there could be missed."]}, "run_times": {"this_property": ["r²SCAN single point (16 atoms, 48 k-points): 5 s on 4 vCPUs (AMD EPYC).", "r²SCAN single point (16 atoms, 500 k-points): 5 s on 16 vCPUs (AMD EPYC).", "r²SCAN relaxation (16 atoms, 196 k-points, 2 steps): 10 s on 16 vCPUs (Intel Xeon).", "r²SCAN DFPT electron–phonon coupling with its ground state, Boltzmann resistivity and Eliashberg equations (16 atoms, 96 k-points, 12-point q-mesh, 2,592-point fine k- and q-mesh): 70 min on 60 vCPUs (AMD EPYC).", "Together these used 70 vCPU-hours."]}}